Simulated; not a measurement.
{"formula": "Sc2CoPd", "space_group": "Fm-3m", "property": "magnetic ground state among collinear orders", "method": {"name": "r²SCAN", "program": "dft", "known_error": "On metals of V to Ni other than oxides and halides in our tests, it told rightly whether a magnet has a net moment or is an antiferromagnet in 82 of 96, made strong magnets' net moments 14% too large on average, and gave moments to 13 of 22 that have no magnetic order. Its competing phases and elements may have used any of our builds. Put on one zero, their energies agreed within 0.13 meV per atom in nine of ten, but about one magnetic run in fifty ended in another state."}, "notes": ["The moments are spins alone, and a site's is that within a sphere whose radius is about 0.4 of its atom's shortest bond.", "r²SCAN puts the magnetic metals Cr, Fe and Co too low in energy beside many of their compounds, so one that has been made can seem unstable, most of all where that element is among its competing phases.", "Plain r²SCAN's moments in the antiferromagnetic metals that we tested were about right where the measured ones are large, but 1 to 2 μB too high where those are about 2 μB or less. Plain r²SCAN also gives moments, small or large, to many metals that have no magnetic order."], "caution": "Some of these results are doubtful; see the notes after them.", "structure": {"cell": {"a": 6.471}, "sites": [["Sc", "8c", 0.25, 0.25, 0.25], ["Co", "4a", 0, 0, 0], ["Pd", "4b", 0.5, 0.5, 0.5]], "relaxed_in": "r²SCAN", "starting_structure": "a calculated one from the Alexandria database"}, "values": {"magnetic_order": "antiferromagnetic", "kind_of_order_is_decided_in_this_method": true, "net_moment_μB_per_formula_unit": 0.0, "site_moments_μB": {"Co": [1.53, -1.53], "Pd": [0.04, -0.04]}, "list_of_orders": [{"order": "the ground state's order (spins opposed in 2/3 of the Co–Co pairs at 4.58 Å and none at 6.47 Å)", "energy_meV_per_magnetic_atom": -21}, {"order": "parallel spins", "energy_meV_per_magnetic_atom": 0}, {"order": "spins opposed in 2/3 of the Co–Co pairs at 4.58 Å and 1/3 at 6.47 Å", "energy_meV_per_magnetic_atom": 29}, {"order": "spins opposed in half of the Co–Co pairs at 4.58 Å and all at 6.47 Å", "energy_meV_per_magnetic_atom": 124}]}, "ground_state": {"method": "r²SCAN", "program": "dft", "energy_above_hull_meV_per_atom": 50}, "notes_on_the_results": {"notes": ["By their coarse meshes of k-points, the list's energies can be several meV off.", "The crystal lies 50 meV per atom above another structure of this formula, one from Alexandria in space group P4/mmm.", "Spins are opposed in 2/3 of the Co–Co pairs at 4.58 Å and in none at 6.47 Å. The spins form alternating (100) layers, 3.2 Å apart.", "This is the lowest state found from five collinear starts. The list's distances and energies, per Co, are from rougher runs with fewer k-points, on the structure relaxed from parallel spins. With the two compared states relaxed and with the full k-points, this state lies 30 meV per Co below parallel spins. The list leaves out the state without moments, which lies at +272."]}}